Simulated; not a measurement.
{"material": "TiN(001) on VSi₂(11−21) (C40 structure)", "family": "metal films on silicides and a germanide", "design": {"metal": "TiN(001)", "substrate": "VSi2(11-21)"}, "interface": "TiN(001) on VSi₂(11−21) (C40 structure)", "metal_structure": "rock salt", "model": "A clean film on a clean face, at 0 K. It is strained to a common cell with at least six of its atoms to a layer, and never to a smaller one or a multiple of that, even where the two lattices match, so it usually meets the face at many different sites. The work of adhesion is the work to part them, or twice the metal's surface energy if that is less. The contact angle follows from it by the Young–Dupré equation.", "method": "r²SCAN+rVV10 with PAW at 450 eV, in the DFT code. The learned potential PET-MAD searched for the face's reconstruction and the film's placing, and DFT relaxed the lowest that it found, with the ceramic's lower half held and the film's outer layers rigid. There is no dipole correction. Each material's crystal and surface energy, and an insulator's band edges, were calculated once beforehand, and aren't among this design's timed runs.", "check_against_measurements": {"summary": "No measurement of wetting was found for these crystals, so the values are unchecked. On insulating oxides and halides, the same method's changes were 0.73 J/m² off, against 0.84 for predicting none.", "properties": {}}, "warnings": ["To fit the cell, the film is strained by over 7% in one direction, far more than a thick film would hold. The work to part is that strained film's, while the metal's surface energy, which sets the contact angle and caps the work of adhesion, is the unstrained one.", "The film is perfectly ordered, and none of its elements is let gather at a face. Its contact angle is only formal."], "caution": "Some of these results are doubtful; see the notes after them.", "work_of_adhesion_J_per_m2": 2.01, "work_to_part_J_per_m2": 2.01, "work_to_part_before_sides_relax_J_per_m2": 3.54, "work_to_part_by_PET_MAD_J_per_m2": 1.31, "given_back_as_sides_relax_J_per_m2": {"film": 1.34, "ceramic": 0.19}, "contact_angle_degrees": 83, "metal_surface_energy_J_per_m2": 1.78, "ceramic_surface_energy_mean_of_both_faces_J_per_m2": 2.32, "first_layer_above_highest_ceramic_atom_angstrom": 2.14, "first_layer_to_nearest_ceramic_atom": {"N–Si": {"least_angstrom": 2.82, "mean_angstrom": 3.01, "film_atoms": 12, "film_atoms_near_the_least": 10, "near_means_within_angstrom": 0.35}, "N–V": {"least_angstrom": 2.15, "mean_angstrom": 3.16, "film_atoms": 12, "film_atoms_near_the_least": 2, "near_means_within_angstrom": 0.35}, "Ti–Si": {"least_angstrom": 2.53, "mean_angstrom": 2.71, "film_atoms": 12, "film_atoms_near_the_least": 10, "near_means_within_angstrom": 0.35}, "Ti–V": {"least_angstrom": 2.61, "mean_angstrom": 2.99, "film_atoms": 12, "film_atoms_near_the_least": 4, "near_means_within_angstrom": 0.35}}, "in_the_top_angstrom_of_a_cell_of_the_bare_face": "6 Si and 3 V", "area_angstrom2": 105.1, "film_principal_strains": [0.0592, -0.0731], "angle_as_laid_between_film_shortest_in_plane_bond_and_face_shortest_repeat_degrees": 0.0, "k_mesh": [3, 2, 1], "crystals": ["VSi₂ is indexed in P6422, with a = 4.522 Å, c = 6.320 Å, as DFT relaxed it. It started from the Crystallography Open Database's entry 1532198, which PET-MAD relaxed first."], "structure_relaxed_by_PET_MAD": {"cell_angstrom": [[-3.947, 6.765, 0.0], [-11.596, -6.765, 0.0], [0.0, 0.0, 26.795]], "elements": ["Si", "Si", "V", "V", "Si", "Si", "Si", "Si", "Si", "Si", "V", "V", "Si", "Si", "V", "V", "Si", "Si", "Si", "Si", "V", "V", "Si", "Si", "V", "V", "Si", "Si", "Si", "Si", "Si", "Si", "V", "V", "Si", "Si", "Si", "Si", "V", "V", "Si", "Si", "V", "V", "Si", "Si", "Si", "Si", "Si", "Si", "V", "V", "Si", "Si", "Si", "Si", "V", "V", "Si", "Si", "Si", "Si", "Si", "Si", "V", "V", "Si", "Si", "V", "V", "Si", "Si", "Ti", "Ti", "Ti", "Ti", "Ti", "Ti", "Ti", "Ti", "Ti", "Ti", "Ti", "Ti", "N", "N", "N", "N", "N", "N", "N", "N", "N", "N", "N", "N", "Ti", "Ti", "Ti", "Ti", "Ti", "Ti", "Ti", "Ti", "Ti", "Ti", "Ti", "Ti", "N", "N", "N", "N", "N", "N", "N", "N", "N", "N", "N", "N", "Ti", "Ti", "Ti", "Ti", "Ti", "Ti", "Ti", "Ti", "Ti", "Ti", "Ti", "Ti", "N", "N", "N", "N", "N", "N", "N", "N", "N", "N", "N", "N", "Ti", "Ti", "Ti", "Ti", "Ti", "Ti", "Ti", "Ti", "Ti", "Ti", "Ti", "Ti", "N", "N", "N", "N", "N", "N", "N", "N", "N", "N", "N", "N"], "positions_angstrom": [[-12.929, -2.202, 5.5], [-5.158, -2.202, 5.5], [-11.576, -4.466, 5.677], [-7.751, 2.3, 5.677], [-6.424, 0.088, 5.608], [-14.196, 0.088, 5.608], [-5.365, 2.958, 5.838], [-9.19, -3.808, 5.838], [-3.981, 0.429, 5.809], [-11.753, 0.429, 5.809], [-10.551, -1.728, 5.96], [-6.726, 5.037, 5.96], [-2.337, 2.41, 6.171], [-10.108, 2.41, 6.171], [-3.665, 4.673, 6.332], [-7.49, -2.092, 6.332], [-1.036, 0.085, 6.147], [-8.808, 0.085, 6.147], [-6.421, 1.513, 7.633], [-10.246, -5.252, 7.633], [-12.912, -0.741, 7.686], [-5.14, -0.741, 7.686], [-11.612, -2.975, 7.723], [-7.787, 3.79, 7.723], [-4.032, 2.134, 7.926], [-11.804, 2.134, 7.926], [-10.503, -0.155, 7.974], [-2.732, -0.155, 7.974], [-9.24, -2.354, 8.036], [-5.415, 4.411, 8.036], [-3.702, 6.17, 8.348], [-7.526, -0.596, 8.348], [-1.056, 1.651, 8.372], [-8.827, 1.651, 8.372], [-2.356, 3.898, 8.396], [-6.181, -2.867, 8.396], [-11.567, -1.482, 9.752], [-3.799, -1.481, 9.79], [-10.259, -3.728, 9.829], [-6.425, 3.047, 9.86], [-5.122, 0.848, 9.848], [-12.896, 0.816, 9.77], [-9.206, -0.861, 10.159], [-5.389, 5.905, 10.2], [-4.033, 3.588, 10.168], [-7.866, -3.146, 10.156], [-2.744, 1.411, 10.147], [-10.536, 1.421, 10.097], [-12.639, -3.609, 10.46], [-8.845, 3.159, 10.477], [-13.959, -1.338, 10.453], [-6.175, -1.343, 10.486], [-11.324, -5.859, 10.529], [-7.511, 0.903, 10.525], [-5.089, 2.317, 12.08], [-8.909, -4.534, 11.894], [-3.783, 0.048, 11.922], [-11.592, 0.056, 11.811], [-10.198, -2.133, 11.96], [-6.513, 4.538, 12.072], [-1.406, 0.76, 12.321], [-9.29, 0.567, 12.249], [-4.044, 5.014, 12.288], [-7.792, -1.626, 12.278], [-2.647, 2.955, 12.29], [-10.576, 2.818, 12.306], [-6.179, 0.224, 12.514], [-14.031, 0.132, 12.465], [-11.169, -4.246, 12.66], [-7.687, 2.318, 12.627], [-12.611, -2.062, 12.423], [-4.919, -2.1, 12.535], [-15.361, -4.457, 14.906], [-17.291, -0.999, 14.474], [-18.111, -3.755, 14.915], [-19.273, -6.777, 14.595], [-20.233, -0.458, 14.805], [-21.063, -3.19, 14.828], [-22.069, -6.069, 14.756], [-23.031, -8.856, 14.793], [-24.296, -2.907, 14.245], [-25.188, -5.689, 14.786], [-14.45, -1.643, 14.627], [-16.484, 1.704, 14.856], [-18.299, 0.612, 15.028], [-16.341, -2.698, 15.014], [-17.143, -5.476, 15.058], [-22.037, -1.511, 15.051], [-19.145, -2.084, 15.054], [-19.997, -4.906, 14.796], [-21.129, -7.891, 14.897], [-26.146, -3.93, 14.7], [-22.943, -4.302, 14.627], [-23.98, -7.18, 14.973], [-13.538, -3.368, 14.903], [-15.435, 0.031, 15.071], [-13.408, -3.278, 17.012], [-15.338, 0.096, 17.058], [-16.31, -2.689, 17.061], [-17.238, -5.534, 17.07], [-18.262, 0.643, 17.066], [-19.223, -2.144, 17.072], [-20.154, -4.985, 16.937], [-21.114, -7.824, 16.974], [-22.165, -1.589, 17.033], [-23.062, -4.363, 16.97], [-23.989, -7.197, 17.026], [-26.012, -3.853, 16.99], [-15.305, -4.402, 17.028], [-17.28, -1.022, 17.092], [-18.235, -3.843, 17.039], [-19.192, -6.666, 17.004], [-20.202, -0.456, 17.053], [-21.142, -3.286, 17.0], [-22.074, -6.082, 16.931], [-23.051, -8.928, 16.955], [-24.07, -2.726, 17.022], [-25.019, -5.53, 16.961], [-14.359, -1.593, 17.025], [-16.345, 1.797, 17.019], [-15.312, -4.409, 19.182], [-17.286, -1.026, 19.182], [-18.232, -3.845, 19.182], [-19.178, -6.664, 19.182], [-20.205, -0.462, 19.182], [-21.151, -3.281, 19.182], [-22.097, -6.1, 19.182], [-23.043, -8.919, 19.182], [-24.07, -2.717, 19.182], [-25.016, -5.536, 19.182], [-14.366, -1.59, 19.182], [-16.34, 1.793, 19.182], [-18.272, 0.665, 19.182], [-16.299, -2.717, 19.182], [-17.245, -5.536, 19.182], [-22.138, -1.59, 19.182], [-19.218, -2.154, 19.182], [-20.164, -4.972, 19.182], [-21.11, -7.791, 19.182], [-26.003, -3.845, 19.182], [-23.084, -4.409, 19.182], [-24.03, -7.227, 19.182], [-13.38, -3.281, 19.182], [-15.353, 0.102, 19.182], [-13.38, -3.281, 21.294], [-15.353, 0.102, 21.294], [-16.299, -2.717, 21.294], [-17.245, -5.536, 21.294], [-18.272, 0.665, 21.294], [-19.218, -2.154, 21.294], [-20.164, -4.972, 21.294], [-21.11, -7.791, 21.294], [-22.138, -1.59, 21.294], [-23.084, -4.409, 21.294], [-24.03, -7.227, 21.294], [-26.003, -3.845, 21.294], [-15.312, -4.409, 21.294], [-17.286, -1.026, 21.294], [-18.232, -3.845, 21.294], [-19.178, -6.664, 21.294], [-20.205, -0.462, 21.294], [-21.151, -3.281, 21.294], [-22.097, -6.1, 21.294], [-23.043, -8.919, 21.294], [-24.07, -2.717, 21.294], [-25.016, -5.536, 21.294], [-14.366, -1.59, 21.294], [-16.34, 1.793, 21.294]]}, "structure_relaxed_by_DFT": {"cell_angstrom": [[-3.947, 6.765, 0.0], [-11.596, -6.765, 0.0], [0.0, 0.0, 26.795]], "elements": ["Si", "Si", "V", "V", "Si", "Si", "Si", "Si", "Si", "Si", "V", "V", "Si", "Si", "V", "V", "Si", "Si", "Si", "Si", "V", "V", "Si", "Si", "V", "V", "Si", "Si", "Si", "Si", "Si", "Si", "V", "V", "Si", "Si", "Si", "Si", "V", "V", "Si", "Si", "V", "V", "Si", "Si", "Si", "Si", "Si", "Si", "V", "V", "Si", "Si", "Si", "Si", "V", "V", "Si", "Si", "Si", "Si", "Si", "Si", "V", "V", "Si", "Si", "V", "V", "Si", "Si", "Ti", "Ti", "Ti", "Ti", "Ti", "Ti", "Ti", "Ti", "Ti", "Ti", "Ti", "Ti", "N", "N", "N", "N", "N", "N", "N", "N", "N", "N", "N", "N", "Ti", "Ti", "Ti", "Ti", "Ti", "Ti", "Ti", "Ti", "Ti", "Ti", "Ti", "Ti", "N", "N", "N", "N", "N", "N", "N", "N", "N", "N", "N", "N", "Ti", "Ti", "Ti", "Ti", "Ti", "Ti", "Ti", "Ti", "Ti", "Ti", "Ti", "Ti", "N", "N", "N", "N", "N", "N", "N", "N", "N", "N", "N", "N", "Ti", "Ti", "Ti", "Ti", "Ti", "Ti", "Ti", "Ti", "Ti", "Ti", "Ti", "Ti", "N", "N", "N", "N", "N", "N", "N", "N", "N", "N", "N", "N"], "positions_angstrom": [[-12.929, -2.202, 5.5], [-5.158, -2.202, 5.5], [-11.576, -4.466, 5.677], [-7.751, 2.3, 5.677], [-6.424, 0.088, 5.608], [-14.196, 0.088, 5.608], [-5.365, 2.958, 5.838], [-9.19, -3.808, 5.838], [-3.981, 0.429, 5.809], [-11.753, 0.429, 5.809], [-10.551, -1.728, 5.96], [-6.726, 5.037, 5.96], [-2.337, 2.41, 6.171], [-10.108, 2.41, 6.171], [-3.665, 4.673, 6.332], [-7.49, -2.092, 6.332], [-1.036, 0.085, 6.147], [-8.808, 0.085, 6.147], [-6.421, 1.513, 7.633], [-10.246, -5.252, 7.633], [-12.912, -0.741, 7.686], [-5.14, -0.741, 7.686], [-11.612, -2.975, 7.723], [-7.787, 3.79, 7.723], [-4.032, 2.134, 7.926], [-11.804, 2.134, 7.926], [-10.503, -0.155, 7.974], [-2.732, -0.155, 7.974], [-9.24, -2.354, 8.036], [-5.415, 4.411, 8.036], [-3.702, 6.17, 8.348], [-7.526, -0.596, 8.348], [-1.056, 1.651, 8.372], [-8.827, 1.651, 8.372], [-2.356, 3.898, 8.396], [-6.181, -2.867, 8.396], [-11.58, -1.496, 9.758], [-3.798, -1.49, 9.797], [-10.255, -3.731, 9.82], [-6.434, 3.053, 9.869], [-5.115, 0.839, 9.851], [-12.905, 0.806, 9.774], [-9.221, -0.853, 10.173], [-5.397, 5.892, 10.203], [-4.045, 3.594, 10.198], [-7.872, -3.129, 10.169], [-2.746, 1.426, 10.176], [-10.539, 1.435, 10.118], [-12.631, -3.601, 10.47], [-8.847, 3.158, 10.474], [-13.964, -1.344, 10.456], [-6.172, -1.34, 10.497], [-11.33, -5.867, 10.555], [-7.508, 0.899, 10.535], [-5.058, 2.309, 12.113], [-8.899, -4.554, 11.889], [-3.794, 0.013, 11.908], [-11.587, 0.034, 11.772], [-10.224, -2.157, 11.947], [-6.478, 4.533, 12.128], [-1.429, 0.732, 12.364], [-9.307, 0.586, 12.297], [-4.037, 5.044, 12.323], [-7.82, -1.611, 12.294], [-2.642, 2.954, 12.288], [-10.568, 2.847, 12.297], [-6.187, 0.24, 12.52], [-13.979, 0.133, 12.492], [-11.155, -4.247, 12.674], [-7.653, 2.324, 12.629], [-12.623, -2.04, 12.476], [-4.9, -2.126, 12.536], [-15.319, -4.429, 14.815], [-17.275, -0.992, 14.455], [-18.07, -3.736, 14.844], [-19.318, -6.812, 14.584], [-20.197, -0.445, 14.803], [-21.07, -3.216, 14.797], [-22.195, -6.171, 14.641], [-23.116, -8.942, 14.815], [-24.334, -2.943, 14.223], [-25.243, -5.718, 14.826], [-14.438, -1.648, 14.652], [-16.456, 1.713, 14.863], [-18.282, 0.626, 15.026], [-16.305, -2.688, 14.998], [-17.09, -5.453, 15.036], [-21.983, -1.472, 15.042], [-19.124, -2.077, 15.026], [-19.924, -4.887, 14.778], [-21.151, -7.927, 14.912], [-26.141, -3.952, 14.729], [-22.913, -4.286, 14.678], [-24.005, -7.209, 15.014], [-13.485, -3.344, 14.982], [-15.409, 0.038, 15.077], [-13.468, -3.321, 17.02], [-15.401, 0.042, 17.059], [-16.3, -2.702, 17.039], [-17.196, -5.513, 17.005], [-18.264, 0.636, 17.028], [-19.244, -2.174, 17.007], [-20.151, -5.01, 16.806], [-21.081, -7.819, 16.937], [-22.154, -1.587, 16.969], [-22.984, -4.337, 16.908], [-23.936, -7.175, 16.992], [-26.035, -3.885, 16.93], [-15.312, -4.416, 17.014], [-17.29, -1.038, 17.061], [-18.242, -3.858, 17.013], [-19.184, -6.669, 16.988], [-20.194, -0.459, 17.039], [-21.122, -3.29, 16.979], [-22.08, -6.096, 16.9], [-23.052, -8.942, 16.971], [-24.06, -2.74, 17.008], [-25.034, -5.552, 16.973], [-14.372, -1.61, 17.022], [-16.334, 1.791, 17.018], [-15.313, -4.42, 19.162], [-17.287, -1.038, 19.162], [-18.233, -3.857, 19.162], [-19.179, -6.676, 19.162], [-20.206, -0.474, 19.162], [-21.152, -3.293, 19.162], [-22.098, -6.112, 19.162], [-23.044, -8.931, 19.162], [-24.072, -2.729, 19.162], [-25.018, -5.548, 19.162], [-14.367, -1.602, 19.162], [-16.341, 1.781, 19.162], [-18.274, 0.653, 19.162], [-16.3, -2.729, 19.162], [-17.246, -5.548, 19.162], [-22.139, -1.602, 19.162], [-19.22, -2.165, 19.162], [-20.166, -4.984, 19.162], [-21.111, -7.803, 19.162], [-26.004, -3.857, 19.162], [-23.085, -4.42, 19.162], [-24.031, -7.239, 19.162], [-13.381, -3.293, 19.162], [-15.354, 0.09, 19.162], [-13.381, -3.293, 21.275], [-15.354, 0.09, 21.275], [-16.3, -2.729, 21.275], [-17.246, -5.548, 21.275], [-18.274, 0.653, 21.275], [-19.22, -2.166, 21.275], [-20.166, -4.984, 21.275], [-21.112, -7.803, 21.275], [-22.139, -1.602, 21.275], [-23.085, -4.42, 21.275], [-24.031, -7.239, 21.275], [-26.004, -3.857, 21.275], [-15.313, -4.42, 21.275], [-17.287, -1.038, 21.275], [-18.233, -3.857, 21.275], [-19.179, -6.676, 21.275], [-20.206, -0.474, 21.275], [-21.152, -3.293, 21.275], [-22.098, -6.112, 21.275], [-23.044, -8.931, 21.275], [-24.072, -2.729, 21.275], [-25.018, -5.548, 21.275], [-14.367, -1.602, 21.275], [-16.341, 1.781, 21.275]]}, "notes_on_the_results": {"warnings": ["The first layer has been pulled out of shape. For 1 of its 12 Ti, the nearest atom of the film's other layers is 2.81 Å away, against 2.11 Å as it was laid. Parting the film just behind that layer wasn't calculated."]}, "run_times": ["search of a film's placings with PET-MAD (168 atoms): 200 s on 16 vCPUs (AMD EPYC).", "r²SCAN+rVV10 relaxation of a slab, 5 runs (72 to 168 atoms): 51 to 666 s each on 16 vCPUs (AMD EPYC)."]}